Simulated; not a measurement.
{"series": "Ions by the loss of Cl from GeHFₙCl, in the gas", "what_changes": "the number of F ligands, n", "about": "These values are gathered from the members' own records, and the series may have further members that aren't given here. A pair of members is compared in the methods that have both. The methods disagree on it if two put it in opposite orders, each by more than any stated margin, and it's otherwise too close to tell if one is within that margin. Signs are counted likewise. A percentage is null where the mean size is within the margin. Agreement between methods doesn't show that they're right.", "quantities": [{"quantity": "the threshold at 0 K of dissociative attachment, with the electron on what is lost, in eV", "methods_and_checks": ["A threshold is the least energy that an electron has to bring for the parts at rest, with no barrier or resonance calculated, and a negative one means that the step gives out energy. Single points in PySCF, in a triple-zeta basis with diffuse functions (quadruple zeta for CCSD(T)), on ωB97X-D3(BJ) structures, with a shared spin–orbit shift and, unless the value is vertical, zero-point energy. A member may never have been made. Each ion has the lowest form that any start reached. Other isomers weren't searched for, and may lie lower. Thresholds of attachment aren't checked against measurements."], "members": [{"member": "e⁻ + GeHCl → GeH + Cl⁻", "ωB97M-V": 0.45, "PBE0-D3(BJ)": 0.52, "r²SCAN-D4": 0.5, "B2GP-PLYP-D3(BJ)": 0.49, "CCSD(T)": 0.45}, {"member": "e⁻ + GeHFCl → GeHF + Cl⁻", "ωB97M-V": -1.07, "PBE0-D3(BJ)": -0.84, "r²SCAN-D4": -0.76, "B2GP-PLYP-D3(BJ)": -0.95, "CCSD(T)": -1.02}, {"member": "e⁻ + GeHF2Cl → GeHF2 + Cl⁻", "ωB97M-V": 0.5, "PBE0-D3(BJ)": 0.54, "r²SCAN-D4": 0.48, "B2GP-PLYP-D3(BJ)": 0.58, "CCSD(T)": 0.65}], "agreement": {"margin": 0.05, "all methods": {"on_each_member's_sign": {"agree": 3, "disagree": 0}, "on_each_pair's_order": {"agree": 2, "disagree": 0, "too_close_to_tell": 1}}, "PBE0-D3(BJ) against ωB97M-V": {"on_each_member's_sign": {"agree": 3, "disagree": 0}, "on_each_pair's_order": {"agree": 2, "disagree": 0, "too_close_to_tell": 1}, "mean_difference": 0.113, "mean_absolute_difference_as_percent_of_the_mean_size": 16.8, "mean_absolute_difference_in_changes_between_members_as_percent_of_their_mean_size": 12.1}, "r²SCAN-D4 against ωB97M-V": {"on_each_member's_sign": {"agree": 3, "disagree": 0}, "on_each_pair's_order": {"agree": 2, "disagree": 0, "too_close_to_tell": 1}, "mean_difference": 0.113, "mean_absolute_difference_as_percent_of_the_mean_size": 18.8, "mean_absolute_difference_in_changes_between_members_as_percent_of_their_mean_size": 21.0}, "B2GP-PLYP-D3(BJ) against ωB97M-V": {"on_each_member's_sign": {"agree": 3, "disagree": 0}, "on_each_pair's_order": {"agree": 2, "disagree": 0, "too_close_to_tell": 1}, "mean_difference": 0.08, "mean_absolute_difference_as_percent_of_the_mean_size": 11.9, "mean_absolute_difference_in_changes_between_members_as_percent_of_their_mean_size": 5.1}, "CCSD(T) against ωB97M-V": {"on_each_member's_sign": {"agree": 3, "disagree": 0}, "on_each_pair's_order": {"agree": 2, "disagree": 0, "too_close_to_tell": 1}, "mean_difference": 0.0667, "mean_absolute_difference_as_percent_of_the_mean_size": 9.9, "mean_absolute_difference_in_changes_between_members_as_percent_of_their_mean_size": 9.6}}}, {"quantity": "the threshold at 0 K of dissociative ionisation, in eV", "methods_and_checks": ["A threshold is the least energy that an electron has to bring for the parts at rest, with no barrier or resonance calculated, and a negative one means that the step gives out energy. Single points in PySCF, in a triple-zeta basis with diffuse functions (quadruple zeta for CCSD(T)), on ωB97X-D3(BJ) structures, with a shared spin–orbit shift and, unless the value is vertical, zero-point energy. A member may never have been made. Each ion has the lowest form that any start reached. Other isomers weren't searched for, and may lie lower. The check that follows covers only the members that are marked as within it. On 16 measured thresholds of dissociative ionisation (of halomethanes, three hydrides and three carbonyls), ωB97M-V is off by a mean of 0.25 eV (2.1%), which passes the limit of 3% that was set beforehand, as do its trends."], "members": [{"member": "e⁻ + GeHCl → GeH⁺ + Cl + 2 e⁻", "ωB97M-V": 11.71, "PBE0-D3(BJ)": 11.88, "r²SCAN-D4": 12.07, "B2GP-PLYP-D3(BJ)": 11.73, "CCSD(T)": 11.75}, {"member": "e⁻ + GeHFCl → GeHF⁺ + Cl + 2 e⁻", "ωB97M-V": 12.25, "PBE0-D3(BJ)": 12.34, "r²SCAN-D4": 12.43, "B2GP-PLYP-D3(BJ)": 12.24, "CCSD(T)": 12.31}, {"member": "e⁻ + GeHF2Cl → GeHF2⁺ + Cl + 2 e⁻", "ωB97M-V": 13.05, "PBE0-D3(BJ)": 13.08, "r²SCAN-D4": 13.15, "B2GP-PLYP-D3(BJ)": 13.04, "CCSD(T)": 13.09}], "agreement": {"margin": 0.05, "all methods": {"on_each_member's_sign": {"agree": 3, "disagree": 0}, "on_each_pair's_order": {"agree": 3, "disagree": 0}}, "PBE0-D3(BJ) against ωB97M-V": {"on_each_member's_sign": {"agree": 3, "disagree": 0}, "on_each_pair's_order": {"agree": 3, "disagree": 0}, "mean_difference": 0.0967, "mean_absolute_difference_as_percent_of_the_mean_size": 0.8, "mean_absolute_difference_in_changes_between_members_as_percent_of_their_mean_size": 10.4}, "r²SCAN-D4 against ωB97M-V": {"on_each_member's_sign": {"agree": 3, "disagree": 0}, "on_each_pair's_order": {"agree": 3, "disagree": 0}, "mean_difference": 0.213, "mean_absolute_difference_as_percent_of_the_mean_size": 1.7, "mean_absolute_difference_in_changes_between_members_as_percent_of_their_mean_size": 19.4}, "B2GP-PLYP-D3(BJ) against ωB97M-V": {"on_each_member's_sign": {"agree": 3, "disagree": 0}, "on_each_pair's_order": {"agree": 3, "disagree": 0}, "mean_difference": 0.0, "mean_absolute_difference_as_percent_of_the_mean_size": 0.1, "mean_absolute_difference_in_changes_between_members_as_percent_of_their_mean_size": 2.2}, "CCSD(T) against ωB97M-V": {"on_each_member's_sign": {"agree": 3, "disagree": 0}, "on_each_pair's_order": {"agree": 3, "disagree": 0}, "mean_difference": 0.0467, "mean_absolute_difference_as_percent_of_the_mean_size": 0.4, "mean_absolute_difference_in_changes_between_members_as_percent_of_their_mean_size": 1.5}}}, {"quantity": "the threshold at 0 K of dissociative attachment, with the electron on what remains, in eV", "methods_and_checks": ["A threshold is the least energy that an electron has to bring for the parts at rest, with no barrier or resonance calculated, and a negative one means that the step gives out energy. Single points in PySCF, in a triple-zeta basis with diffuse functions (quadruple zeta for CCSD(T)), on ωB97X-D3(BJ) structures, with a shared spin–orbit shift and, unless the value is vertical, zero-point energy. A member may never have been made. Each ion has the lowest form that any start reached. Other isomers weren't searched for, and may lie lower. Thresholds of attachment aren't checked against measurements."], "members": [{"member": "e⁻ + GeHCl → GeH⁻ + Cl", "ωB97M-V": 2.97, "PBE0-D3(BJ)": 2.82, "r²SCAN-D4": 2.72, "B2GP-PLYP-D3(BJ)": 2.92, "CCSD(T)": 2.82}, {"member": "e⁻ + GeHFCl → GeHF⁻ + Cl", "ωB97M-V": 1.62, "PBE0-D3(BJ)": 1.66, "r²SCAN-D4": 1.71, "B2GP-PLYP-D3(BJ)": 1.66, "CCSD(T)": 1.59}, {"member": "e⁻ + GeHF2Cl → GeHF2⁻ + Cl", "ωB97M-V": 1.43, "PBE0-D3(BJ)": 1.51, "r²SCAN-D4": 1.55, "B2GP-PLYP-D3(BJ)": 1.51, "CCSD(T)": 1.54}], "agreement": {"margin": 0.05, "all methods": {"on_each_member's_sign": {"agree": 3, "disagree": 0}, "on_each_pair's_order": {"agree": 2, "disagree": 0, "too_close_to_tell": 1}}, "PBE0-D3(BJ) against ωB97M-V": {"on_each_member's_sign": {"agree": 3, "disagree": 0}, "on_each_pair's_order": {"agree": 3, "disagree": 0}, "mean_difference": -0.01, "mean_absolute_difference_as_percent_of_the_mean_size": 4.5, "mean_absolute_difference_in_changes_between_members_as_percent_of_their_mean_size": 14.9}, "r²SCAN-D4 against ωB97M-V": {"on_each_member's_sign": {"agree": 3, "disagree": 0}, "on_each_pair's_order": {"agree": 3, "disagree": 0}, "mean_difference": -0.0133, "mean_absolute_difference_as_percent_of_the_mean_size": 7.6, "mean_absolute_difference_in_changes_between_members_as_percent_of_their_mean_size": 24.0}, "B2GP-PLYP-D3(BJ) against ωB97M-V": {"on_each_member's_sign": {"agree": 3, "disagree": 0}, "on_each_pair's_order": {"agree": 3, "disagree": 0}, "mean_difference": 0.0233, "mean_absolute_difference_as_percent_of_the_mean_size": 2.8, "mean_absolute_difference_in_changes_between_members_as_percent_of_their_mean_size": 8.4}, "CCSD(T) against ωB97M-V": {"on_each_member's_sign": {"agree": 3, "disagree": 0}, "on_each_pair's_order": {"agree": 2, "disagree": 0, "too_close_to_tell": 1}, "mean_difference": -0.0233, "mean_absolute_difference_as_percent_of_the_mean_size": 4.8, "mean_absolute_difference_in_changes_between_members_as_percent_of_their_mean_size": 16.9}}}]}